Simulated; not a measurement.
{"material": "amorphous Ge₄₅Si₁₈Se₃₇", "family": "selector and phase-change alloys", "design": {"base": "Ge", "second": "Se", "second_percent": 37, "third": "Si", "third_percent": 18, "fourth": null, "fourth_percent": 0}, "nominal_atomic_percent": {"Ge": 45.0, "Se": 37.0, "Si": 18.0}, "method": "One cell of this glass, which learned potentials quenched from the melt and DFT then relaxed. One cell's values scatter about the glass's. The melts were cooled under a load, which was chosen to bring six trial glasses near their measured densities. So fast a quench leaves more disorder than a real glass has, and the composition may really crystallise or unmix. VASP then calculated the cells in r²SCAN+rVV10 at one k-point, without spin. A cell counts as relaxed if no force is over 0.15 eV/Å. A learned potential proposes how the ions follow a strain or a field, and directions in which it slides are pinned. That can leave one cell's modulus a fifth too high. The moduli are Voigt's averages, an upper bound. Neighbours are counted within 0.4 Å of the sum of their covalent radii but not across four-membered rings, and their means are over the atoms. The mean bond length averages each kind of bond's median. The formation energy is from the elements' crystals and molecules, whose runs had their own cutoff and k-meshes, with no correction. The electrons' responses are plain r²SCAN's. The spectrum is of independent electrons on a finer mesh, with the empty bands raised by HSE06's shift. Tauc's line is fitted where α is 100,000 to 400,000 per cm. The index is at 1550 nm, from that spectrum alone. The index leaves out the defects' absorption, below the Tauc gap or under 0.25 eV in r²SCAN. A nearly gapless cell's index can be a fifth from the others'.", "check_against_measurements": {"summary": "Against measurements on chalcogenide films and glasses, this method's mean error, and its root-mean-square error in a change, were: density 3% low and 4% (32 cases, and 1 with no value); Young's modulus 14% low and 20% (32 cases); index 7% high and 11% (18 cases); dielectric constant κ 4% high and 24% (8 cases, and 2 with no value); Tauc gap 22% low and 29% (27 cases). Over amorphous materials of all sorts, they were 1% high and 2% for 50 bond lengths, and 1% high and 13% for 53 coordination numbers. Between like materials the Tauc gap did no better than predicting no change. There were too few cases to judge dielectric constant κ. No formation energy or thermal conductivity was compared.", "properties": {"density": {"bar": "met", "least_change_taken_as_resolved": "10%"}, "Young's modulus": {"bar": "missed, with an error in a change of 20%, against a bar of 13% and 44% for predicting no change", "least_change_taken_as_resolved": "22%"}, "refractive index": {"bar": "missed, with an error in a change of 11%, against a bar of 3.5% and 22% for predicting no change", "least_change_taken_as_resolved": "13%"}, "mean bond length": {"bar": "missed, with an error in a change of 2.7% among films, against a bar of 2% and 22% for predicting no change", "least_change_taken_as_resolved": "4%"}, "mean coordination number": {"bar": "missed, with an error in a change of 13% (15% among films), against a bar of 10% and 69% for predicting no change", "least_change_taken_as_resolved": "17%"}}, "failed": {"Tauc gap, between like materials": "an error in a change of 29%, against a bar of 9% and 24% for predicting no change"}}, "atoms_in_the_cell": {"Ge": 45, "Se": 37, "Si": 18}, "density_g_per_cm3": 4.384, "youngs_modulus_gpa": 47.144, "mean_coordination": 3.28, "mean_bond_length_angstrom": 2.415, "formation_energy_ev_per_atom": -0.084, "bulk_modulus_gpa": 36.395, "shear_modulus_gpa": 18.357, "failures": [], "structure_from_the_learned_potential": {"cubic_cell_side_angstrom": 13.689, "positions_angstrom": {"Ge": [[8.036, 6.481, 9.455], [5.374, 5.196, 2.471], [12.807, 3.358, 13.483], [9.674, 5.698, 4.218], [8.338, 2.67, 1.649], [10.295, 6.846, 10.509], [8.897, 0.623, 0.259], [10.367, 12.486, 8.111], [10.204, 4.087, 2.336], [4.419, 1.612, 11.483], [8.566, 0.027, 6.951], [11.022, 3.14, 11.821], [4.381, 12.534, 3.07], [10.391, 12.844, 1.669], [4.886, 8.91, 4.679], [0.238, 3.613, 3.56], [2.778, 6.854, 9.339], [2.354, 0.095, 3.659], [1.062, 1.887, 13.199], [5.708, 0.329, 1.702], [4.835, 2.058, 0.208], [7.744, 1.67, 9.958], [7.08, 4.872, 12.15], [13.153, 2.459, 5.569], [12.245, 2.662, 2.036], [4.125, 10.14, 2.604], [4.928, 0.62, 6.682], [10.356, 12.833, 10.547], [9.582, 5.11, 12.178], [12.56, 5.954, 7.052], [13.398, 5.975, 2.887], [2.703, 2.804, 1.026], [0.045, 8.933, 10.525], [6.364, 6.775, 4.176], [7.15, 1.485, 3.413], [8.885, 9.356, 5.245], [6.456, 3.875, 0.626], [11.845, 6.78, 4.828], [2.439, 2.578, 3.414], [3.533, 6.515, 1.486], [6.596, 0.06, 8.449], [9.589, 1.185, 11.617], [1.755, 7.296, 3.076], [5.72, 12.528, 5.132], [13.045, 5.884, 0.263]], "Se": [[6.733, 8.325, 10.43], [5.905, 11.802, 9.601], [1.172, 5.406, 6.675], [11.983, 3.431, 9.658], [9.775, 10.15, 8.09], [11.673, 0.617, 4.983], [8.881, 11.173, 11.465], [3.809, 11.794, 12.602], [0.965, 2.015, 7.486], [11.418, 8.323, 12.097], [3.104, 8.79, 6.349], [1.845, 12.559, 5.675], [13.416, 8.62, 7.981], [7.031, 12.863, 0.101], [9.063, 11.764, 3.446], [6.184, 10.357, 6.074], [0.46, 6.379, 10.625], [8.513, 7.684, 3.194], [5.931, 9.446, 1.191], [2.145, 2.312, 11.114], [0.332, 10.915, 3.076], [11.587, 9.255, 4.916], [3.898, 5.674, 11.192], [1.145, 9.349, 13.555], [12.406, 11.789, 11.175], [11.079, 10.66, 0.907], [10.357, 5.867, 0.67], [8.839, 2.439, 7.803], [5.431, 4.117, 8.511], [2.809, 9.278, 10.178], [2.133, 5.009, 0.276], [2.309, 12.827, 9.237], [11.41, 3.888, 6.298], [8.678, 7.298, 7.077], [12.583, 12.127, 7.322], [0.674, 13.221, 13.676], [4.171, 5.517, 5.725]], "Si": [[5.731, 6.86, 11.854], [7.823, 5.622, 5.785], [12.224, 5.711, 9.49], [4.195, 12.922, 10.616], [2.33, 6.91, 5.377], [0.528, 13.083, 2.261], [10.87, 10.55, 12.334], [7.012, 3.652, 6.876], [2.553, 0.335, 7.257], [6.078, 3.252, 10.57], [11.864, 9.988, 7.138], [3.151, 9.56, 12.409], [7.936, 13.334, 4.637], [4.626, 8.069, 13.569], [12.156, 0.399, 2.769], [4.341, 3.823, 4.177], [5.848, 2.391, 5.258], [1.822, 9.495, 2.095]]}}, "structure_relaxed_by_dft": {"cubic_cell_side_angstrom": 13.638, "positions_angstrom": {"Ge": [[7.932, 6.374, 9.347], [5.441, 5.214, 2.431], [12.723, 3.311, 13.408], [9.663, 5.73, 4.162], [8.341, 2.62, 1.637], [10.217, 6.871, 10.427], [8.943, 0.588, 0.262], [10.282, 12.311, 8.13], [10.148, 4.093, 2.317], [4.372, 1.615, 11.413], [8.602, 13.592, 6.89], [10.961, 3.097, 11.731], [4.346, 12.523, 3.059], [10.316, 12.69, 1.714], [4.858, 8.915, 4.701], [0.225, 3.631, 3.547], [2.793, 6.749, 9.3], [2.327, 0.157, 3.646], [1.018, 1.824, 13.166], [5.697, 0.353, 1.698], [4.817, 2.055, 0.183], [7.666, 1.719, 9.864], [7.094, 4.855, 12.121], [13.107, 2.47, 5.568], [12.16, 2.636, 2.031], [4.1, 10.132, 2.635], [4.908, 0.681, 6.68], [10.231, 12.766, 10.538], [9.575, 5.097, 12.087], [12.497, 5.972, 7.026], [13.349, 5.968, 2.852], [2.675, 2.756, 1.019], [0.055, 8.928, 10.402], [6.364, 6.824, 4.16], [7.151, 1.459, 3.414], [8.861, 9.389, 5.263], [6.471, 3.825, 0.625], [11.839, 6.785, 4.79], [2.437, 2.614, 3.434], [3.548, 6.469, 1.457], [6.631, 0.073, 8.378], [9.439, 1.196, 11.543], [1.785, 7.293, 3.041], [5.652, 12.5, 5.153], [13.04, 5.84, 0.221]], "Se": [[6.479, 8.185, 10.114], [5.949, 11.789, 9.584], [1.154, 5.391, 6.616], [12.007, 3.387, 9.598], [9.892, 9.926, 8.251], [11.611, 0.624, 5.001], [8.804, 11.056, 11.494], [3.876, 11.729, 12.54], [0.988, 2.052, 7.517], [11.407, 8.248, 12.115], [3.036, 8.811, 6.336], [1.834, 12.55, 5.657], [13.562, 8.596, 7.845], [7.011, 12.84, 0.085], [8.932, 11.579, 3.474], [6.201, 10.35, 6.093], [0.412, 6.348, 10.591], [8.548, 7.785, 3.195], [5.893, 9.404, 1.173], [2.059, 2.276, 11.07], [0.337, 10.887, 3.096], [11.558, 9.25, 4.911], [3.867, 5.557, 11.223], [1.135, 9.369, 13.506], [12.297, 11.817, 11.244], [11.033, 10.501, 0.957], [10.277, 5.886, 0.649], [8.782, 2.514, 7.794], [5.429, 4.231, 8.462], [2.767, 9.198, 10.121], [2.061, 4.978, 0.308], [2.327, 12.734, 9.185], [11.333, 3.897, 6.239], [8.645, 7.26, 7.094], [12.514, 12.062, 7.34], [0.749, 13.094, 0.01], [4.16, 5.528, 5.71]], "Si": [[5.704, 6.816, 11.769], [7.813, 5.627, 5.742], [12.145, 5.677, 9.435], [4.202, 12.879, 10.551], [2.336, 6.91, 5.342], [0.509, 13.057, 2.27], [10.811, 10.458, 12.34], [7.016, 3.709, 6.817], [2.542, 0.373, 7.25], [6.016, 3.295, 10.505], [11.893, 9.901, 7.144], [3.146, 9.521, 12.347], [7.892, 13.208, 4.643], [4.609, 8.024, 13.498], [12.064, 0.372, 2.783], [4.363, 3.863, 4.12], [5.847, 2.428, 5.224], [1.83, 9.501, 2.084]]}}, "run_times": ["melt and quench on a learned NEP in LAMMPS, and an anneal on PET-MAD-S 1.6, 6 runs (100 atoms): 1,246 to 1,340 s each on 4 vCPUs (AMD EPYC).", "r²SCAN+rVV10 relaxation in VASP, 6 runs (100 atoms): 429 to 1,111 s each on 16 vCPUs (AMD EPYC, Intel Xeon).", "r²SCAN response to a field in VASP, 3 runs (100 atoms): 1,269 to 6,299 s each on 16 vCPUs (AMD EPYC, Intel Xeon).", "r²SCAN+rVV10 force constants in VASP, 3 runs (100 atoms): 396 to 1,523 s each on 16 vCPUs (AMD EPYC).", "r²SCAN+rVV10 elastic constants in VASP, 6 runs (100 atoms): 600 to 1,038 s each on 16 vCPUs (AMD EPYC, Intel Xeon).", "HSE06 levels in VASP, 4 runs (100 atoms): 133 to 165 s each on 16 vCPUs (AMD EPYC).", "r²SCAN optical spectrum in VASP, 4 runs (100 atoms): 392 to 653 s each on 16 vCPUs (AMD EPYC, Intel Xeon).", "r²SCAN response to a field in VASP, with no result: 124 s on 16 vCPUs (AMD EPYC)."]}